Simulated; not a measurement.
{"defect": "interstitial H", "place": "0.2 Å into the amorphous HfSiO₄ from interface 2, the lower (001) face of Si under HfSiO₄", "stack": "HfSiO₄ on Si(001)", "series": ["interstitial H in a stack of HfSiO₄ on Si(001), by its depth at interface 2, the lower (001) face of Si under HfSiO₄"], "model": "The clean cell has 234 atoms and is 10.9 × 10.9 Å in the plane. It repeats 17 Å of Si and 16 Å of amorphous HfSiO₄, with no vacuum. The cell is a periodic stack of 17 Å of Si(001), at its own r²SCAN lattice in the plane, and 16 Å of amorphous HfSiO₄, of about 5.5 g/cm³. The channel's two faces have 24 Si–O and 4 Si–H bonds, and 2 Si–Si between their own atoms. The film has just enough oxygen to close every shell. The learned potentials NEP89 and PET-MAD melted the film and cooled it over about 160 ps, with restraints that kept the faces' chosen bonds, the layers and a small dipole, and kept it from crystallising. It was chosen from several such quenches for a clean gap and a weak field in the channel, in r²SCAN. r²SCAN made and undid 24 defects in it, to let it settle, and relaxed its atoms and its period. A real interface has many local structures, and this is only one model.", "method": "Plane-wave PAW DFT in our DFT code, with waves that fade out about a cutoff of 510 eV and end at 561, the one k-point (¼, ¼, ¼) and 0.01 eV of Gaussian smearing. The meta-GGA r²SCAN and the screened hybrid HSE06 each relaxed all the atoms, at a fixed lattice. The learned potential PET-MAD, which knows no charge, relaxed 68 starts near this site and proposed 23 forms. Rough neutral single points, and then the relaxed states' orbitals, suggested which charges could be stable with the Fermi level between about -1.6 and 2.6 eV on HSE06's scale below. No charge past ±4 was tried, nor past ±2 in a cell that differs from the clean one only by an O atom or an added H. r²SCAN relaxed the likeliest forms, and some that were built by rule, with the charge +1, 0 or −1. In each charge that it held, it also relaxed any new form among the lowest two that another learned potential found from those forms and 32 or more distortions. That search had two rounds, whose starts and forms are counted together, repeats included. The second had more and other distortions, and handed up to twice as many forms to r²SCAN. HSE06 relaxed the lowest of them and further starts, with the charge +1, 0 or −1. Each charge's lowest state was then solved again, in every functional, with a free spin and a search for lower electronic states. A charge counts only if it stays at the defect. Its periodic images are removed by this study's own solution of Komsa and Pasquarello's model, with a Gaussian charge and a fitted dipole between layers of calculated permittivity, lined up at the far atoms. As a check, HSE06 relaxed each state again in a cell of twice the area, without that search. A layer's band edges are calculated apart, in the same functional on a k-mesh, and lined up by the potential at its inner atoms. They are the bulk material's, and lack a thin layer's confinement, though a monolayer's are those of the lone sheet. A crystal's have r²SCAN's shift from spin–orbit coupling, which nothing else has, and a glass's lie in the tails of its bands. No energy has vibrations or temperature.", "known_errors": "Against 10 measured levels of dangling bonds at Si and SiC under SiO₂, HSE06 was 0.58 eV off on average (28% of the gap). That failed our check, as it did no better between like cases than predicting no change. On Si its +1/0 levels were on average 0.31 eV too low (28%), and its 0/−1 levels 0.13 eV too high (12%). On SiC those of a C adatom over a second-layer C, which may not be the measured centre, were 2.01 eV too high (62%). Against 46 measured levels of main-group defects in bulk crystals, placed in the middle of such stacks' channels, HSE06 gave a value for 43, and was 0.13 eV off on average (7% of the gap). That missed our marks, but beat predicting no change between like cases. Against 24 measured levels of transition metals placed likewise, HSE06 was 0.18 eV off on average (13% of the gap). That passed our check. Against 9 measured levels in insulators, which are less surely assigned, HSE06 gave a value for 7, and was 0.54 eV off on average (8% of the insulator's calculated gap), mostly too low. That missed our marks, but beat predicting no change between like cases. Against 36 measured valence offsets at insulators, HSE06 was 0.73 eV off on average (36% of their size), mostly too low. That missed our marks, but beat predicting no change between like cases. HSE06's isotropic hyperfine couplings were a median of 22% from 9 measured ones. That missed our marks, but beat predicting no change between like cases. A 4×4 k-mesh moved r²SCAN's formation energies of seven defects by up to 0.03 eV (about 1%) in a stack on Si that is 12 Å wide, and a Si vacancy's by 0.18 eV (about 5%) in one of 11 Å. The search for forms had one round unless the method says two, and it can miss a lower one, above all in a glass. After one round, a harder search put some charge over 0.1 eV lower in r²SCAN in 18 of 70 random defects, by 0.55 eV on average (19% of those formation energies) and up to 1.3. After two, a third round did so in 8 of 50 others, by 0.47 eV on average (23% of those formation energies) and up to 1.0. A state with fewer than two unpaired electrons had our DFT code's light search for lower electronic states, and its standard one lowered none of 180 such states. In 139 defects, VASP's r²SCAN levels on the same structures differed by 0.02 eV on average (0.8% of the first layer's HSE06 gap).", "notes": ["The defect may have further levels in its own layer's wider gap, since a charge whose orbital lies in the bands of Si can't be kept on it here."], "conventions": "Edges, levels and orbitals count from each functional's own valence edge of Si, where that layer comes nearest to the defect. A formation energy has the Fermi level there, and exchanges atoms with H₂ molecules. Atoms keep their numbers in the clean stack. The near atoms' places count from the defect's centre, with z across the layers. Each is at its periodic image nearest that, so a bond may cross the cell's edge. An IAO charge is an atom's charge in our DFT code's intrinsic atomic orbitals. A distortion includes any shift of whole layers against each other, which so small a cell can exaggerate.", "band_edges_eV": {"HSE06": {"Si": {"valence": 0.0, "conduction": 1.13}, "amorphous HfSiO₄": {"valence": -3.33, "conduction": 2.57}}, "HISS": {"Si": {"valence": 0.0, "conduction": 1.41}, "amorphous HfSiO₄": {"valence": -3.78, "conduction": 2.96}}, "TASK": {"Si": {"valence": 0.0, "conduction": 1.0}, "amorphous HfSiO₄": {"valence": -3.08, "conduction": 2.63}}, "r²SCAN": {"Si": {"valence": 0.0, "conduction": 0.76}, "amorphous HfSiO₄": {"valence": -2.79, "conduction": 1.96}}, "G₀W₀ from HSE06, in the bulk crystal, on HSE06's scale, with no like correction to the defect's levels": {"known_error": "G₀W₀'s edges aren't shown to be better than the hybrids'. It has no vertex terms or vibrations, its gap of Si is 1.41 eV, or 26% over the 1.12 measured at room temperature, and a start from r²SCAN made seven crystals' gaps 6 to 15% narrower.", "Si": {"valence": -0.55, "conduction": 0.86}}}, "lowest held charges as the Fermi level rises through the gap of Si": {"HSE06": ["+1", "0", "−1"], "HISS": ["+1", "0", "−1"], "TASK": ["+1", "0", "−1"], "r²SCAN": ["+1", "0", "−1"]}, "charge_transition_levels": [{"charges": "+1/0", "eV": {"HSE06": 0.47, "HISS": 0.6, "TASK": 0.18, "r²SCAN": 0.19}, "against Si": {"in the gap": ["HSE06", "HISS", "TASK", "r²SCAN"]}, "in_HSE06": {"both_charges_can_be_the_lowest": true, "mass_weighted_distortion_angstrom_root_u": 6.1, "that without the shift of the whole Si against the rest": 4.9, "note": "The two charges differ in their bonds, so the distortion and any relaxation energy include that rebonding, which may have a barrier.", "from the edges of Si, eV": {"over_valence": 0.47, "under_conduction": 0.65}, "from the edges of amorphous HfSiO₄, eV": {"over_valence": 3.81, "under_conduction": 2.09}, "at the fixed atoms of charge 0": {"vertical_level_eV": -0.12, "relaxation_energy_eV": 0.59}, "eV in a cell of twice the area": 0.46}}, {"charges": "0/−1", "eV": {"HSE06": 0.71, "HISS": 1.06, "TASK": 0.4, "r²SCAN": 0.48}, "against Si": {"in the gap": ["HSE06", "HISS", "TASK", "r²SCAN"]}, "in_HSE06": {"both_charges_can_be_the_lowest": true, "mass_weighted_distortion_angstrom_root_u": 3.3, "note": "The two charges differ in their bonds, so the distortion and any relaxation energy include that rebonding, which may have a barrier.", "from the edges of Si, eV": {"over_valence": 0.71, "under_conduction": 0.42}, "from the edges of amorphous HfSiO₄, eV": {"over_valence": 4.04, "under_conduction": 1.86}, "at the fixed atoms of charge 0": {"vertical_level_eV": 1.15, "relaxation_energy_eV": 0.44}, "at the fixed atoms of charge −1": {"vertical_level_eV": 0.16, "relaxation_energy_eV": 0.55}, "eV in a cell of twice the area": 0.79}}], "U = E(q+1) + E(q−1) − 2E(q), in eV, by q": {"0": {"HSE06": 0.24, "HISS": 0.46, "TASK": 0.22, "r²SCAN": 0.29}}, "agreement_of_the_functionals": {"formation_energies_of_one_sign": "2 of 3"}, "run_times": ["r²SCAN relaxation in our DFT code, 35 runs (234 to 235 atoms): 97 to 1,597 s each on 16 vCPUs (AMD EPYC, AMD EPYC 9755, Intel Xeon).", "search of the defect's forms with the learned potential PET-MAD, 2 runs (235 atoms): 550 to 555 s each on 16 vCPUs (AMD EPYC, Intel Xeon).", "r²SCAN single point with a search for lower states in our DFT code, 4 runs (234 to 235 atoms): 191 to 519 s each on 16 vCPUs (AMD EPYC, Intel Xeon).", "r²SCAN rough single points on the proposed forms in our DFT code, 6 runs (235 atoms): 88 to 229 s each on 16 vCPUs (AMD EPYC, AMD EPYC 9755, Intel Xeon).", "relaxations with a learned potential, and not DFT, 6 runs (235 atoms): 7 to 16 s each on one shared H100.", "HSE06 relaxation in our DFT code, 4 runs (234 to 235 atoms): 419 to 1,248 s each on 16 vCPUs (AMD EPYC, AMD EPYC 9755, Intel Xeon 6975P-C).", "HSE06 single point with a search for lower states in our DFT code (234 atoms): 46 s on one H200.", "HSE06 single point with a search for lower states in our DFT code, 6 runs (235 atoms): 749 to 2,035 s each on 32 vCPUs (AMD EPYC, AMD EPYC 9755, Intel Xeon).", "HISS single point with a search for lower states in our DFT code, 3 runs (235 atoms): 1,305 to 1,969 s each on 32 vCPUs (AMD EPYC, AMD EPYC 9755, Intel Xeon).", "HISS single point with a search for lower states in our DFT code (234 atoms): 94 s on one H100.", "TASK single point with a search for lower states in our DFT code, 4 runs (234 to 235 atoms): 209 to 495 s each on 16 vCPUs (AMD EPYC, AMD EPYC 9755, Intel Xeon Platinum 8488C).", "HSE06 relaxation in our DFT code (468 atoms): 43 s on one H200.", "HSE06 relaxation in our DFT code, 3 runs (469 atoms): 46 to 90 s each on one H100."]}